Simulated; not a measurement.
{"property": "core-level binding energies and their shifts (XPS)", "surface": "Si(100)-(2×1), with one H on each dimer atom", "species": "GaMe3 (trimethylgallium), after a reaction on the surface. It is split into C2H6Ga (bonded to the surface's Si) and CH3 (bonded to the surface's Si). Within the adsorbate 1 Ga–C bond opened. Within the slab 1 Si–Si bond opened.", "structure_from": "r²SCAN+rVV10 in our DFT code relaxed it, after a search with a learned potential. That search was for the whole adsorbate and met this product on the way, so other products may lie lower, and the barrier to it wasn't calculated. In that functional it lies at -0.64 eV from the clean slab and the free adsorbate.", "series": ["Core levels of the products of the adsorption of compounds of Ga on Si(100)-(2×1), with one H on each dimer atom, changing the ligands", "Core levels of the products of the adsorption of the compounds MMe3 on Si(100)-(2×1), with one H on each dimer atom, changing the central atom M", "Core levels of the products of the adsorption of GaMe3 on H-ended (100) faces, changing the semiconductor", "Core levels of the products of the adsorption of GaMe3 on H-ended Si, changing the face", "Core levels of the products of the adsorption of GaMe3 on the metals, nitrides and oxides that meet in selective deposition, changing the surface", "Core levels of the products of the adsorption of GaMe3 on Si(100), changing how the surface is ended"], "slab": "The slab was cut from the bulk crystal, with 7 atomic layers and an H-capped back. The lowest 2 layers and their H are held. Here its cell has 56 Si, 33 H, Ga and 3 C in all, on 1.18 nm², which makes 0.85 of the added species per nm². This is the flat monohydride, whereas a wafer that was last cleaned in HF is rougher and richer in H.", "definition": "A binding energy is the energy that takes one electron out of that atom's core shell, with the other electrons relaxed and the nuclei held, as in the main line of an X-ray photoelectron spectrum (XPS). It counts from the clean face's vacuum level, with the substrate's own lines held where they are on the clean face, as spectra are aligned in practice. A measured spectrum counts from the sample's Fermi level, and so lies several eV lower, so it's the distances between the lines here, the substrate's included, that compare with one. A shift is this line less the other, so that a positive one is a higher binding energy. Its initial-state part is the change in the depth of the shell's Kohn–Sham level without a hole, and its final-state part is the rest, which is negative where the hole is better screened. Satellites, multiplets and vibrations are left out.", "method": "Plane-wave PAW DFT in VASP 6.6.1, in r²SCAN, HSE06 and PBEsol, all on that one structure, with a cutoff of 450 eV, real-space projectors, Gaussian smearing of 0.05 eV, a shifted 2×2 mesh, and the Coulomb kernel cut off across the vacuum. The PAW files are Si_GW, H, Ga_d and C. Each energy is the difference of two self-consistent total energies, with and without the hole (ΔSCF). The hole is spherical and has no spin, and the rest of the core is frozen. The runs have no spin. The electron leaves the slab. Our own classical correction turns the thin slab, with a hole in every cell, into a thick solid with one hole. It treats the hole as a charge in a layered dielectric (after Komsa and Pasquarello, Phys. Rev. Lett. 110, 095505, 2013), whose permittivity is the slab's own answer to a field in r²SCAN. With a hole the bands' fillings are held, with few or no empty bands, so VASP's warnings of too few bands and of their order are expected. The energy is minimised until a step gains under 3 meV, or for at most 16 steps (twice, if those still gain over 30), in PBEsol from the ground state's orbitals, and then in each other functional from the last one's. That aims at the state which grows out of the ground state, though where the hole pulls an empty level down, electrons can drift into it. HSE06 took one point of that mesh, plus r²SCAN's change from there to the whole mesh. Charges are Bader's, from critic2, and count the hole's own. They're only a rough guide to a shift, since a hole makes its atom's basin swell, and the border between two atoms of one element moves easily. So a species' gain of Bader electrons overstates what the hole draws from the slab, most of all where its atom is bonded to the surface. A bond here is a distance within about 0.4 Å of the sum of two covalent radii.", "scale": "The calculation gives only differences, so each functional is made to match one measured line of each element, which no shift depends on: Ga 2p3/2 at 1116.4 eV from the Fermi level in gallium (as given by the X-Ray Data Booklet), with HSE06 made to match r²SCAN on GaMe3 gas instead; C 1s at 290.84 eV in CH4 gas (as given by Wang and Chong, 2025); Si 2p3/2 at 107.1 eV in SiH4 gas (our estimate from the 107.3 eV that Ozaki et al., 2016 give for Si 2p, which we take for the doublet's centre). ", "known_errors": "Our lab check was on bare and ended faces of Si, Ge, diamond and SiC, small organic molecules on Si and Ge, and bare III–V faces. r²SCAN missed 31 measured shifts between two lines of one element in one sample by 0.12 eV on average, or 25% of their mean size (HSE06 by 0.12 eV and PBEsol by 0.14 eV), and by 0.6 at most, and had the right sign in 24 of the 25 of 0.2 eV or more. It missed 6 distances between lines of unlike elements by 0.17 eV on average, or 0.06% (HSE06 by 0.16 eV and PBEsol by 0.24 eV), and by 0.3 at most. In a change of those from one species or surface to another it missed by 0.23 eV, or 25% of the changes' mean size. That met our own marks. It had no case like this one, with such a species on this sort of substrate, so these values' errors may be larger. The scale of Ga is set in a metallic crystal, and carries over to other materials less well. On such scales r²SCAN's binding energies of gases were off from measurements by -0.1 to +0.1 eV for Sn, -1.2 to -0.3 eV for Ti, -1.1 to -0.3 eV for Cr, +0.3 to +0.4 eV for Fe and +0.2 to +0.9 eV for Co (at most 0.3%), and no other element was tested. A distance between such a line and another element's has that error too, and shifts between like compounds should be surer. On the molecules by which we chose the PAW files, r²SCAN's shifts differed on average from those of all-electron PySCF, whose whole core relaxes, by 0.04 eV for Ga (2%; 4 molecules; 0.29 eV in the final-state part alone), 0.05 eV for C (1%; 10 molecules; 0.03 eV in the final-state part alone) and 0.18 eV for Si (7%; 6 molecules; 0.11 eV in the final-state part alone). In tests on a few insulators and semiconductors, a line moved by 0.03 eV on average and 0.16 at most with the holes twice as far apart, at the same coverage (21 holes, in PBEsol); by 0.03 eV on average and 0.10 at most with a thicker slab (9 holes, in PBEsol); by 0.01 eV on average and 0.08 at most with a finer k-mesh (15 holes, in PBEsol); by 0.03 eV on average and 0.13 at most with a cutoff of 600 eV and exact projectors (9 holes, in r²SCAN). No shift of a surface species from a free molecule was checked against measurements, and such a one also has the error of the face's vacuum level. The lines are for this coverage, and include the field of the species in the other cells. In three PBEsol tests outside metals, a quarter of the coverage moved a line by 0.14 to 0.37 eV, or 14 to 27% of the species' change to the vacuum level. A line also depends on its structure: bonds 0.02 Å shorter moved one molecule's Hf 4f by 0.22 eV.", "substrate": {"about": "Its own lines are of a hole on one atom near the clean slab's middle, which is only 4 Å under its outermost atoms, moved by their initial-state shifts to the mean of that element's atoms there.", "binding_energy_eV": {"Si 2p3/2": {"r²SCAN": 103.85, "HSE06": 103.91, "PBEsol": 103.99}}, "standard_deviation_of_those_atoms'_levels_in_r²SCAN_eV": {"Si": 0.17}, "electronic_permittivity_in_the_slab's_middle_in_r²SCAN": 11.3, "change_of_the_vacuum_level_from_the_clean_face's_in_r²SCAN_eV": -0.37}, "lines": [{"line": "Ga 2p3/2", "atom": "Ga1", "which_is": "Ga in C2H6Ga, bonded to 2 C, and to Si of the surface", "atoms_like_it_with_itself": 1, "bond_lengths_ang": {"C": [1.96, 1.97], "surface Si": [2.41]}, "height_over_the_clean_face's_outermost_heavy_atom_ang": 2.5, "binding_energy_eV": {"r²SCAN": 1121.98, "HSE06": 1121.98, "PBEsol": 1121.83}, "shifts": [{"from": "free GaMe3's Ga bonded to 3 C", "eV": {"r²SCAN": -1.18, "HSE06": -1.18, "PBEsol": -1.24}, "initial-state_part_in_r²SCAN_eV": 0.88, "final-state_part_in_r²SCAN_eV": -2.06}], "in_r²SCAN": {"bader_charge_without_and_with_the_hole_e": [0.96, 0.91], "species'_gain_of_bader_electrons_with_the_hole": 0.68, "correction_for_the_hole's_images_already_included_eV": 2.87}}, {"line": "C 1s", "atom": "C2", "which_is": "C in CH3, bonded to 3 H, and to Si of the surface", "atoms_like_it_with_itself": 1, "bond_lengths_ang": {"H": [1.09, 1.09, 1.1], "surface Si": [1.89]}, "height_over_the_clean_face's_outermost_heavy_atom_ang": 1.8, "binding_energy_eV": {"r²SCAN": 289.09, "HSE06": 289.1, "PBEsol": 289.06}, "shifts": [{"from": "free GaMe3's C bonded to 3 H and Ga", "eV": {"r²SCAN": -0.49, "HSE06": -0.49, "PBEsol": -0.61}, "initial-state_part_in_r²SCAN_eV": 1.34, "final-state_part_in_r²SCAN_eV": -1.83}], "in_r²SCAN": {"bader_charge_without_and_with_the_hole_e": [-0.73, -1.41], "species'_gain_of_bader_electrons_with_the_hole": 0.3, "correction_for_the_hole's_images_already_included_eV": 2.72}}, {"line": "C 1s", "atom": "C3", "which_is": "C in C2H6Ga, bonded to 3 H and Ga", "atoms_like_it_with_itself": 2, "bond_lengths_ang": {"H": [1.09, 1.09, 1.09], "Ga": [1.97]}, "height_over_the_clean_face's_outermost_heavy_atom_ang": 3.5, "binding_energy_eV": {"r²SCAN": 288.58, "HSE06": 288.59, "PBEsol": 288.64}, "shifts": [{"from": "free GaMe3's C bonded to 3 H and Ga", "eV": {"r²SCAN": -1.0, "HSE06": -1.01, "PBEsol": -1.04}, "initial-state_part_in_r²SCAN_eV": 0.57, "final-state_part_in_r²SCAN_eV": -1.57}], "in_r²SCAN": {"bader_charge_without_and_with_the_hole_e": [-0.43, -1.24], "species'_gain_of_bader_electrons_with_the_hole": 0.35, "correction_for_the_hole's_images_already_included_eV": 3.09}}, {"line": "Si 2p3/2", "atom": "Si4", "which_is": "surface Si bonded to H and 2 Si, and to Ga of the species", "atoms_like_it_with_itself": 1, "bond_lengths_ang": {"H": [1.51], "Si": [2.36, 2.36], "species Ga": [2.41]}, "height_over_the_clean_face's_outermost_heavy_atom_ang": 0.2, "binding_energy_eV": {"r²SCAN": 103.85, "HSE06": 103.9, "PBEsol": 103.96}, "shifts": [{"from": "the substrate's own line", "eV": {"r²SCAN": 0.0, "HSE06": -0.01, "PBEsol": -0.03}, "initial-state_part_in_r²SCAN_eV": -0.27, "final-state_part_in_r²SCAN_eV": 0.27}], "in_r²SCAN": {"bader_charge_without_and_with_the_hole_e": [0.51, -0.61], "correction_for_the_hole's_images_already_included_eV": 2.53}}, {"line": "Si 2p3/2", "atom": "Si5", "which_is": "surface Si bonded to H and 2 Si, and to C of the species", "atoms_like_it_with_itself": 1, "bond_lengths_ang": {"H": [1.49], "Si": [2.35, 2.36], "species C": [1.89]}, "height_over_the_clean_face's_outermost_heavy_atom_ang": 0.1, "binding_energy_eV": {"r²SCAN": 104.4, "HSE06": 104.44, "PBEsol": 104.43}, "shifts": [{"from": "the substrate's own line", "eV": {"r²SCAN": 0.55, "HSE06": 0.53, "PBEsol": 0.44}, "initial-state_part_in_r²SCAN_eV": 0.08, "final-state_part_in_r²SCAN_eV": 0.47}], "in_r²SCAN": {"bader_charge_without_and_with_the_hole_e": [1.35, 0.07], "correction_for_the_hole's_images_already_included_eV": 2.47}}], "agreement_of_the_functionals": {"shifts_whose_sign_they_agree_on": 4, "shifts_whose_sign_they_disagree_on": 0, "other_shifts_within_0.1_eV_of_zero_in_one_or_more": 1, "their_mean_span": "0.07 eV, or 11% of the shifts' mean size"}, "clean_face's_top_atoms'_binding_energies_in_r²SCAN_eV": ["Si bonded to H and 3 Si, 0.0 Å deep: 104.12", "Si bonded to 4 Si, 1.2 Å deep: 103.87"], "structure": {"about": "In Å, with z along the outward normal. The atoms with lines are numbered, and the rest of the species and the slab's nearest atoms follow.", "cell_ang": [[10.872, 0.0, 0.0], [0.0, 10.872, 0.0], [0.0, 0.0, 24.0]], "atoms": ["Ga1 0.00 0.00 0.00", "C2 1.88 -2.15 -0.71", "C3 -1.28 -1.10 1.00", "Si4 -0.44 0.41 -2.34", "Si5 2.60 -2.68 -2.39", "H 0.80 -2.00 -0.83", "H 2.36 -1.24 -0.34", "H 2.02 -2.94 0.02", "C 1.36 1.02 0.97", "H 1.53 0.58 1.96", "H 1.01 2.05 1.11", "H 2.31 1.09 0.44", "H -1.07 -1.06 2.07", "H -2.30 -0.75 0.83", "H -1.24 -2.15 0.68", "H 3.66 -3.68 -2.08", "H -1.50 1.46 -2.19", "Si 1.04 -3.83 -3.71", "Si 1.11 1.56 -3.69", "Si 3.74 -1.08 -3.69", "Si -1.59 -1.16 -3.67", "H 2.59 2.89 -1.12", "H -2.91 -2.66 -1.10", "H 5.01 0.39 -1.08", "Si 2.94 2.46 -2.50", "H -0.43 -5.08 -1.09", "Si -2.50 -3.00 -2.49", "Si -0.79 -4.70 -2.49"]}, "run_times": ["the ground state of a slab in VASP, in PBEsol and then r²SCAN, with its answer to a field (93 atoms): 491 s on 16 vCPUs (AMD EPYC).", "the ground state of a slab in VASP, in PBEsol and then r²SCAN and then HSE06 (93 atoms): 776 s on 16 vCPUs (AMD EPYC).", "a core hole of a slab in VASP, in PBEsol and then r²SCAN, 5 runs (93 atoms): 222 to 347 s each on 16 vCPUs (AMD EPYC, Intel Xeon).", "a core hole of a slab in VASP, in PBEsol and then r²SCAN and then HSE06, 5 runs (93 atoms): 271 to 376 s each on 16 vCPUs (AMD EPYC)."]}